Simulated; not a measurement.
{"formula": "AuInS", "space_group": "P2_1/c", "property": "Bader charges", "method": {"name": "r²SCAN, with Bader's analysis of the density", "program": "our DFT code", "known_error": "In our tests on over 100 crystals, our DFT code's and VASP's mean charges of an element differed by 0.01 e in the median, and by about 0.3 e at most, in perchlorates, where our DFT code's match a calculation with all the electrons."}, "notes": ["A Bader charge is not an oxidation state: in a salt it's usually smaller, and in an alloy it also counts how the atoms share the space.", "Our own script averages the atoms' charges, and gives any maximum of the density on a bond between two like atoms of a non-metal or metalloid to those atoms.", "The values leave out spin–orbit coupling.", "The remaining notes are on the crystal's structure and ground state.", "The gap in r²SCAN is typically 20 to 30% too narrow, by our tests."], "structure": {"cell": {"a": 6.608, "b": 6.419, "c": 7.206, "beta": 114.58}, "sites": [["Au", "4e", 0.2342, 0.2417, 0.2561], ["In", "4e", 0.3674, 0.6139, 0.1963], ["S", "4e", 0.1397, 0.6263, 0.8017]], "relaxed_in": "r²SCAN", "starting_structure": "a calculated one from the Alexandria database"}, "values": {"mean_charges_e": {"Au": -0.27, "In": 1.03, "S": -0.76}, "mean_basin_volumes_Å3": {"Au": 25.9, "In": 19.7, "S": 23.9}}, "ground_state": {"method": "r²SCAN", "program": "our DFT code", "energy_above_hull_meV_per_atom": 42, "magnetic_order": "none"}, "run_times": {"this_property": ["Our DFT code, r²SCAN single point with Bader charges (12 atoms, 150 k-points): 31 s on 4 vCPUs (AMD EPYC)."]}}